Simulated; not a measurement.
{"formula": "V11W2", "space_group": "R-3m", "property": "Bader charges", "method": {"name": "r²SCAN, with Bader's analysis of the density", "program": "our DFT code", "known_error": "In our tests on over 100 crystals, our DFT code's and VASP's mean charges of an element differed by 0.01 e in the median, and by about 0.3 e at most, in perchlorates, where our DFT code's match a calculation with all the electrons."}, "notes": ["Sites are numbered by element in the order of the structure's list, and are given only where an element's atoms differ by 0.05 e or more.", "A Bader charge is not an oxidation state: in a salt it's usually smaller, and in an alloy it also counts how the atoms share the space.", "Our own script averages the atoms' charges, and gives any maximum of the density on a bond between two like atoms of a non-metal or metalloid to those atoms.", "Electrons between the atoms, as in an electride, count as an atom's unless the density has a maximum there.", "The values leave out spin–orbit coupling.", "The remaining notes are on the crystal's structure and ground state.", "r²SCAN can give a metal moments that are too large, or that the real one lacks, and can choose the wrong order."], "structure": {"cell": {"a": 4.877, "c": 26.324}, "sites": [["V", "3a", 0, 0, 0], ["V", "6c", 0, 0, 0.3523], ["V", "6c", 0, 0, 0.4562], ["V", "18h", 0.1649, 0.8351, 0.742], ["W", "6c", 0, 0, 0.1674]], "relaxed_in": "r²SCAN", "starting_structure": "a calculated one from the Open Quantum Materials Database"}, "values": {"mean_charges_e": {"V": 0.14, "W": -0.76}, "charges_of_unlike_sites_e": {"V1": -0.35, "V2": 0.56, "V3": 0.46, "V4": -0.03}, "mean_basin_volumes_Å3": {"V": 12.8, "W": 20.1}}, "ground_state": {"method": "r²SCAN", "program": "our DFT code", "energy_above_hull_meV_per_atom": 77, "magnetic_order": "antiferromagnetic"}, "run_times": {"this_property": ["Our DFT code, r²SCAN single point with Bader charges (26 atoms, 256 k-points, spin-polarised): 4.3 min on 16 vCPUs (Intel Xeon)."]}}